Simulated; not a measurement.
{"formula": "C16H10Br2O3", "space_group": "P-1", "property": "effective masses", "method": {"name": "r²SCAN+rVV10 without spin–orbit coupling or phonons, as the bare bands' conductivity masses, averaged over each edge's carriers at 300 K", "program": "The DFT code and BoltzTraP2 26.3.1"}, "notes": ["A carrier's mass is the harmonic mean over directions.", "The distance to the next band is the least at one k-point, among the states within 0.1 eV of the edge.", "A density-of-states mass gives the effective density of states at 300 K, and can lie under the conductivity mass where a band isn't parabolic.", "Values are capped at 50 mₑ. A heavier mass is only rough, and the interpolation's noise can make it far too light.", "Coordinates of k are in the reciprocal axes of the conventional cell.", "The remaining notes are on the crystal's structure and ground state.", "In a crystal of molecules, the gap in r²SCAN+rVV10 was typically 35 to 45% narrower than by G₀W₀ in our tests."], "structure": {"cell": {"a": 8.013, "b": 8.916, "c": 11.33, "alpha": 76.31, "beta": 75.23, "gamma": 71.15}, "sites": [["C", "2i", 0.0473, 0.1793, 0.0189], ["C", "2i", 0.0235, 0.6396, 0.8369], ["C", "2i", 0.0877, 0.2248, 0.1152], ["C", "2i", 0.0749, 0.273, 0.6176], ["C", "2i", 0.1032, 0.7278, 0.0314], ["C", "2i", 0.1757, 0.0046, 0.5582], ["C", "2i", 0.1857, 0.1629, 0.5309], ["C", "2i", 0.1775, 0.5469, 0.8846], ["C", "2i", 0.2137, 0.5913, 0.9843], ["C", "2i", 0.2839, 0.8976, 0.4802], ["C", "2i", 0.3006, 0.215, 0.4253], ["C", "2i", 0.2938, 0.4124, 0.8259], ["C", "2i", 0.4051, 0.1073, 0.3473], ["C", "2i", 0.399, 0.9475, 0.3737], ["C", "2i", 0.4267, 0.8026, 0.2199], ["C", "2i", 0.4578, 0.3235, 0.8476], ["H", "2i", 0.0207, 0.7772, 0.3071], ["H", "2i", -0.0062, 0.6035, 0.7613], ["H", "2i", 0.0856, 0.9657, 0.6406], ["H", "2i", 0.134, 0.0724, 0.9822], ["H", "2i", 0.1348, 0.763, 0.1065], ["H", "2i", 0.2055, 0.1533, 0.153], ["H", "2i", 0.244, 0.3864, 0.7547], ["H", "2i", 0.3058, 0.3386, 0.4058], ["H", "2i", 0.3279, 0.5171, 0.0258], ["H", "2i", 0.518, 0.3442, 0.9155], ["O", "2i", 0.0859, 0.4077, 0.6105], ["O", "2i", 0.2715, 0.8722, 0.2127], ["O", "2i", 0.4907, 0.1588, 0.7018], ["Br", "2i", 0.2769, 0.6818, 0.5177], ["Br", "2i", 0.4388, 0.8245, 0.7968]], "relaxed_in": "r²SCAN+rVV10", "starting_structure": "a measured one from the Crystallography Open Database"}, "values": {"electron_mass_mₑ": 6.2, "electron_masses_by_direction_mₑ": {"at 5° from [1−1−1]": 2.4, "at 21° from [11−1]": 23, "at 24° from [101]": 42}, "electron_density_of_states_mass_mₑ": 7.7, "effective_density_of_conduction_states_at_300_K_per_cm3": 5.4e+20, "conduction_bottom_at": "zone-boundary point k = (0, 0.5, 0)", "distance_to_the_next_conduction_band_eV": 0.05, "hole_mass_mₑ": 17, "hole_masses_by_direction_mₑ": {"at 16° from the normal to the ac plane": 7.0, "at 14° from a": 33, "at 7° from the normal to the ab plane": "over 50"}, "hole_density_of_states_mass_mₑ": 11, "effective_density_of_valence_states_at_300_K_per_cm3": 9.1e+20, "valence_top_at": "zone-boundary point k = (0.5, 0, 0)", "distance_to_the_next_valence_band_eV": 0.24}, "ground_state": {"method": "r²SCAN+rVV10", "program": "dft", "energy_above_hull_meV_per_atom": 283, "magnetic_order": "none"}, "notes_on_the_results": {"notes": ["Holes, whose edge lies at the zone-boundary point k = (0.5, 0, 0): 6.97 mₑ at 16° from the normal to the ac plane, 32.8 at 14° from a and 170 at 7° from the normal to the ab plane, with a harmonic mean of 16.7. Their density-of-states mass, with all bands and valleys, is 11.0 mₑ. At the edge's own wavevector, the next band lies 0.37 eV lower. Among the states within 0.1 eV of the edge, that vertical distance falls to about 0.24 eV.", "The remaining notes are on the crystal's structure and ground state.", "Its volume ends 6% smaller than in the measured structure from which it began. The calculation leaves out thermal and zero-point expansion."], "on_the_method": {"known_error": "We have no test on crystals of molecules or on bands as narrow as its electrons' and holes', whose masses depend strongly on the functional, and whose real carriers often hop as small polarons."}}, "run_times": {"this_property": ["r²SCAN+rVV10 single point with band energies, 6 runs (62 atoms, 18 k-points): from 14 s (bands at 42 k-points) to 2.9 min (bands at 320 k-points) on 16 vCPUs, summing to 7.8 min.", "BoltzTraP2, band interpolation and Boltzmann transport (62 atoms, 8 bands, 542 irreducible k-points): 4 s on 4 vCPUs (Intel Xeon).", "Together these used 2.1 vCPU-hours."]}}